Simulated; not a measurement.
{"series": "Loss of Ph from TePhZ as a radical, in the gas", "what_changes": "the ligand Z, which stays", "about": "These values are gathered from the members' own records, and the series may have further members that aren't given here. A pair of members is compared in the methods that have both. The methods disagree on it if two put it in opposite orders, each by more than any stated margin, and it's otherwise too close to tell if one is within that margin. Signs are counted likewise. A percentage is null where the mean size is within the margin. Agreement between methods doesn't show that they're right.", "quantities": [{"quantity": "the reaction's enthalpy at 298 K, in kJ/mol", "methods_and_checks": ["Single points, in Gaussian bases, on PBE0-D3(BJ) structures, with shared vibrational and spin–orbit terms. CCSD(T) is in a triple-zeta basis, with MP2's correction to quadruple zeta. A member may never have been made. The check that follows covers only the members that are marked as within it. On 36 measured main-group bond enthalpies (nearly all to H, halogens or alkyls, and none of them to Ga or In), ωB97M-V is off by a mean of 10 kJ/mol (3.1%), and passes the marks that were set beforehand."], "members": [{"member": "TeHPh (Z = H)", "note": "TeH has a degenerate ground state, whose spin–orbit lowering (about 22 kJ/mol to first order) is treated only roughly, and may be missed in part or wholly. Every method shares that error.", "ωB97M-V": 259.8, "PBE0-D3(BJ)": 258.7, "r²SCAN-D4": 240.3, "ωB97M(2)": 271.5, "CCSD(T)": 265.4}, {"member": "TeMePh (Z = Me)", "note": "TeMe has a degenerate ground state, whose spin–orbit lowering (about 22 kJ/mol to first order) is treated only roughly, and may be missed in part or wholly. Every method shares that error.", "ωB97M-V": 259.5, "PBE0-D3(BJ)": 259.7, "r²SCAN-D4": 243.8, "ωB97M(2)": 271.9, "CCSD(T)": 266.9}, {"member": "TePh2 (Z = Ph)", "ωB97M-V": 262.6, "PBE0-D3(BJ)": 260.3, "r²SCAN-D4": 243.0, "ωB97M(2)": 274.5, "CCSD(T)": 269.4}, {"member": "TePhCl (Z = Cl)", "note": "TeCl has a degenerate ground state, whose spin–orbit lowering (about 22 kJ/mol to first order) is treated only roughly, and may be missed in part or wholly. Every method shares that error.", "ωB97M-V": 260.8, "PBE0-D3(BJ)": 259.1, "r²SCAN-D4": 241.3, "ωB97M(2)": 273.0, "CCSD(T)": 267.4}], "agreement": {"margin": 4.0, "all methods": {"on_each_member's_sign": {"agree": 4, "disagree": 0}, "on_each_pair's_order": {"agree": 0, "disagree": 0, "too_close_to_tell": 6}}, "PBE0-D3(BJ) against ωB97M-V": {"on_each_member's_sign": {"agree": 4, "disagree": 0}, "on_each_pair's_order": {"agree": 0, "disagree": 0, "too_close_to_tell": 6}, "mean_difference": -1.23, "mean_absolute_difference_as_percent_of_the_mean_size": 0.5, "mean_absolute_difference_in_changes_between_members_as_percent_of_their_mean_size": null}, "r²SCAN-D4 against ωB97M-V": {"on_each_member's_sign": {"agree": 4, "disagree": 0}, "on_each_pair's_order": {"agree": 0, "disagree": 0, "too_close_to_tell": 6}, "mean_difference": -18.6, "mean_absolute_difference_as_percent_of_the_mean_size": 7.1, "mean_absolute_difference_in_changes_between_members_as_percent_of_their_mean_size": null}, "ωB97M(2) against ωB97M-V": {"on_each_member's_sign": {"agree": 4, "disagree": 0}, "on_each_pair's_order": {"agree": 0, "disagree": 0, "too_close_to_tell": 6}, "mean_difference": 12.0, "mean_absolute_difference_as_percent_of_the_mean_size": 4.6, "mean_absolute_difference_in_changes_between_members_as_percent_of_their_mean_size": null}, "CCSD(T) against ωB97M-V": {"on_each_member's_sign": {"agree": 4, "disagree": 0}, "on_each_pair's_order": {"agree": 0, "disagree": 0, "too_close_to_tell": 6}, "mean_difference": 6.6, "mean_absolute_difference_as_percent_of_the_mean_size": 2.5, "mean_absolute_difference_in_changes_between_members_as_percent_of_their_mean_size": null}}}, {"quantity": "the length of the bond that breaks, in Å", "methods_and_checks": ["Relaxed in PBE0-D3(BJ), in the DFT code. On 33 measured gas-phase bond lengths, PBE0-D3(BJ) is off by a mean of 0.009 Å (0.5%), and passes the marks that were set beforehand."], "members": [{"member": "TeHPh (Z = H)", "PBE0-D3(BJ)": 2.116}, {"member": "TeMePh (Z = Me)", "PBE0-D3(BJ)": 2.103}, {"member": "TePh2 (Z = Ph)", "PBE0-D3(BJ)": 2.108}, {"member": "TePhCl (Z = Cl)", "PBE0-D3(BJ)": 2.098}]}]}